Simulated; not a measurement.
{"formula": "Hf3Mn2Fe", "space_group": "P4/mmm", "property": "orbital make-up of the electronic states", "method": {"name": "r²SCAN, with Löwdin's projections of the states", "program": "our DFT code", "known_error": "In our tests on 61 crystals, our DFT code and VASP agreed within 0.05 eV on a centre and 1 point on a share nine times in ten, but another choice of orbitals often changes a share by 10 to 60% of itself, and typically moves a centre by 0.1 eV, or by 0.3 for an early metal's d and 0.7 for a metal's p."}, "notes": ["Our DFT code projects the states on free atoms' orbitals, made orthogonal by Löwdin's method, and our own script averages over energy, so counts and shares are approximate.", "A shell's centre is the mean energy of the middle 80% of its filled states, over all its element's atoms, and its marks are the means around their 10% and 90% points. Its count includes its share of the bonds, so a formally empty shell has one too.", "Energies are from the Fermi level, and states are counted down to −12 eV, or −17 for Hf 5d. A shell may have gaps between its marks, so its centre is a mean and needn't be a level. Weight in a distant band can pull a mark far out, and the centre too.", "Densities of states are of both spins, and are converged to about 5%, except beside narrow peaks and in dips. Those at the Fermi level are averaged over about 0.1 eV, so beside a steep edge they take in its tail.", "The rest of the states lies in shells that aren't named, such as most elements' outer s, or in no orbital, as between the atoms. Most metals' empty p shells aren't projected on, so their neighbours' counts and shares take in part of that weight.", "These states are calculated without spin–orbit coupling, which would split Hf 5d.", "The remaining notes are on the crystal's structure and ground state.", "r²SCAN puts the magnetic metals Cr, Fe and Co too low in energy beside many of their compounds, so one that has been made can seem unstable, most of all where that element is among its competing phases.", "r²SCAN can give a metal moments that are too large, or that the real one lacks, and can choose the wrong order."], "caution": "The crystal's structure or ground state is in some doubt; see the notes after the results.", "values": {"filled_shells": {"Hf 5d": {"electrons_per_atom": 3.2, "centre_eV": -2.18, "lower_mark_eV": -4.0, "upper_mark_eV": -0.5}, "Mn 3d": {"electrons_per_atom": 5.7, "centre_eV": -2.31, "lower_mark_eV": -3.6, "upper_mark_eV": -0.6}, "Fe 3d": {"electrons_per_atom": 6.9, "centre_eV": -1.66, "lower_mark_eV": -3.2, "upper_mark_eV": -0.7}}, "states_at_the_fermi_level_per_eV_per_atom": 0.76, "mean_states_per_eV_per_atom_in_ranges_from_the_fermi_level": {"−1.5 to 0 eV": 1.16, "−0.3 to 0 eV": 0.89, "0 to 0.3 eV": 0.84, "0 to 1.5 eV": 0.91}, "shares_at_the_fermi_level_percent": {"Hf 5d": 40, "Mn 3d": 36, "Fe 3d": 8, "the rest": 15}, "states_at_the_fermi_level_per_eV_per_atom_of_its_element": {"Hf 5d": 0.61, "Mn 3d": 0.83, "Fe 3d": 0.38}}, "structure": {"cell": {"a": 3.183, "c": 9.841}, "sites": [["Hf", "1a", 0, 0, 0], ["Hf", "2g", 0, 0, 0.3441], ["Mn", "2h", 0.5, 0.5, 0.1716], ["Fe", "1d", 0.5, 0.5, 0.5]], "relaxed_in": "r²SCAN", "starting_structure": "a guess, made by putting other elements into a known structure and scaling its cell"}, "ground_state": {"method": "r²SCAN", "program": "our DFT code", "energy_above_hull_meV_per_atom": 113, "magnetic_order": "antiferromagnetic", "kind_of_order_is_decided_in_this_method": false}, "notes_on_the_results": {"notes": ["Within 1.5 eV of the Fermi level the density of states, per eV and atom and averaged over about 0.1 eV, is highest (1.76) at −1.45 eV. Within 1.5 eV of the Fermi level it is lowest (0.45) at the upper end of that range.", "The remaining notes are on the crystal's structure and ground state.", "The magnetic order is undecided, since the lowest states are too close to rank with confidence.", "Against the structure on which the magnetic orders were first compared, the lowest one's relaxation strains the crystal by up to 3.6% and shifts atoms by up to 0.07 Å."]}, "run_times": {"this_property": ["Our DFT code, r²SCAN single point with density of states (12 atoms, 363 k-points, 1,764-point k-mesh for the density of states, spin-polarised): 46 s on 16 vCPUs (AMD EPYC)."]}}